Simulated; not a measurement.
{"formula": "C22H24O4S2", "space_group": "P-1", "property": "band gap under pressure", "method": {"name": "r²SCAN+rVV10, from cells of slightly less and more volume with the shape and atoms relaxed, at 0 K", "program": "dft", "known_error": "In our tests of r²SCAN on nine mostly stiff crystals without moments, the gap's dE/d ln V was on average 1.0 eV from the measured one and its dE/dP 7 meV per GPa, though a soft crystal's error per GPa can be many times that."}, "notes": ["The remaining notes are on the crystal's structure and ground state.", "In a crystal of molecules, the gap in r²SCAN+rVV10 was typically 35 to 45% narrower than by G₀W₀ in our tests."], "caution": "Some of these results are doubtful; see the notes after them.", "values": {"gap_slope_with_pressure_meV_per_GPa": null, "gap_slope_with_log_volume_eV": null, "least_direct_gap_slope_with_log_volume_eV": null, "hydrostatic_bulk_modulus_GPa": null}, "structure": {"cell": {"a": 7.557, "b": 7.944, "c": 9.429, "alpha": 87.23, "beta": 89.52, "gamma": 61.81}, "sites": [["C", "2i", 0.005, 0.1878, 0.1424], ["C", "2i", 0.0237, 0.8528, 0.7164], ["C", "2i", 0.122, 0.1115, 0.3856], ["C", "2i", 0.1618, 0.7628, 0.9598], ["C", "2i", 0.1835, 0.1887, 0.1042], ["C", "2i", 0.2159, 0.3529, 0.703], ["C", "2i", 0.2802, 0.6688, 0.194], ["C", "2i", 0.3009, 0.113, 0.3488], ["C", "2i", 0.3297, 0.1523, 0.2066], ["C", "2i", 0.4547, 0.0813, 0.4584], ["C", "2i", 0.4896, 0.2493, 0.4772], ["H", "2i", 0.0958, 0.0867, 0.4961], ["H", "2i", 0.0685, 0.4589, 0.737], ["H", "2i", 0.1636, 0.8512, 0.6881], ["H", "2i", 0.2099, 0.2214, 0.6833], ["H", "2i", 0.2072, 0.2187, -0.0055], ["H", "2i", 0.2202, 0.6464, 0.2942], ["H", "2i", 0.32, 0.7835, 0.2], ["H", "2i", 0.3274, 0.325, 0.7862], ["H", "2i", 0.4109, 0.538, 0.1639], ["H", "2i", 0.3828, 0.7846, 0.4532], ["H", "2i", 0.4671, 0.1546, 0.1757], ["H", "2i", 0.4846, 0.6945, 0.6245], ["O", "2i", 0.1201, 0.7231, 0.0915], ["O", "2i", 0.3216, 0.7557, 0.9283], ["S", "2i", 0.267, 0.4533, 0.5423]], "relaxed_in": "r²SCAN+rVV10", "starting_structure": "a measured one from the Crystallography Open Database"}, "ground_state": {"method": "r²SCAN+rVV10", "program": "dft", "energy_above_hull_meV_per_atom": 168, "band_gap_eV": 2.42, "magnetic_order": "none"}, "notes_on_the_results": {"notes": ["Under pressure the cell's shape doesn't follow smoothly, so the numbers that follow may be far off, and don't count as results. With 2% less and more volume (steps of 0.02 in ln V), and the shape and atoms relaxed, the pressure changes by +0.27 and −0.23 GPa, which is a bulk modulus of 12.4 GPa. Each 1% of volume changes a by 0.36%, b by 0.32% and c by 0.28%, and the angles too. The r²SCAN+rVV10 gap changes by −45 meV when squeezed and by +38 meV when stretched, so dE/d ln V is 2.06 eV and dE/dP is −166.3 meV per GPa. The least direct gap changes by −37 meV when squeezed and by +36 meV when stretched, so its dE/d ln V is 1.84 eV and its dE/dP is −148.3 meV per GPa.", "Its elastic constants didn't settle whether the structure is mechanically stable, and these results are for it with its symmetry kept.", "The remaining notes are on the crystal's structure and ground state.", "Its volume ends 5% smaller than in the measured structure from which it began. The calculation leaves out thermal and zero-point expansion."]}, "run_times": {"this_property": ["r²SCAN+rVV10 relaxation in a fixed cell, 11 runs (52 atoms, 80 k-points): from 13 s (1 step) to 1.7 min (10 steps) on 16 vCPUs, summing to 12 min.", "r²SCAN+rVV10 single point with band energies, 3 runs (52 atoms, 3×3×3 k-mesh, bands at 53 k-points): 11 to 18 s each on 16 vCPUs, summing to 43 s.", "Together these used 3.4 vCPU-hours."]}}